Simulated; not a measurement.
{"material": "amorphous SiO₂/largely crystalline HfO₂ with an oxide layer of 50% La and 50% Lu, at 10.9×10¹⁴ cations/cm²", "family": "thinner and thicker dipole layers between amorphous silica and largely crystalline hafnia", "design": {"dopant": "La", "codopant": "Lu", "share": 50, "cations": 12}, "added_cations_1e14_per_cm2": {"La": 5.44, "Lu": 5.44}, "method": "Learned potentials made this structure. NEP89 quenched the two films, and PET-MAD relaxed them, and then, with every mass set to 25 u, melted the middle of the stack at 5000 K, held it at 3200 K for 4.5 ps, cooled it to 1400 K in 9 ps and then to 100 K, and relaxed it. r²SCAN at 500 eV (PAW, Γ point, dipole correction) then relaxed it for up to 12 steps, towards 0.12 eV/Å. Atoms tagged 0 stayed where the potentials put them, and those tagged 2 moved as one body. The undoped stacks' and crystalline oxides' values were calculated beforehand in the DFT code, with the same PAW files. A threshold shift is the vacuum step of a blank, which is the same stack with a layer of HfO₂, less this stack's. The blank's layer has as many cations as this one. What HSE06 adds to the blank is taken from a blank with eight. No cell was tested for whether bonds still join the silica to the hafnia.", "check_against_measurements": "At this dose the method failed its check. With La, Al and Y, mean shifts from the blank were 0.37 V off, where predicting no shift gives 0.29, though the three came out in the measured order. From the stack with no layer, which wasn't the check's zero, they were 0.20 V off. The measured values were interpolated or scaled from other doses, and the other elements and quantities are unchecked at this one. Measured with La alone, in other stacks: −55 mV for each 10¹⁴/cm² (Suarez-Segovia et al., IEEE Electron Device Letters), and −0.35 V from a cap of unknown dose (Sato et al., VLSI Symposium 2008). No measured shift was compared for Lu.", "limits": "There is no silicon channel, gate metal or fixed charge, and the layer was put at the interface by hand. The potentials have no explicit long-range electrostatics. PET-MAD's energies favour large dipoles more than r²SCAN's do, so it probably exaggerates differences between layers. The slab's free faces can set its gap. The melt's height is fixed by an assumed volume for each oxide, which the added thickness mostly repeats.", "note": "This is one small glass. Its step scatters from glass to glass by 0.6 to 1.2 V, depending on the layer, so only the mean of many is a prediction. A state's shares are as the DFT code divides it among the atoms, and another division would give other shares.", "zero_of_the_shifts": "The blank only adds HfO₂ to HfO₂, which should shift nothing, yet its vacuum step lies 0.41 ± 0.05 V from that of the stack with no layer, for an unknown cause. So the zero of these shifts is unsure by about that much, and those from the blank were mostly more negative than the measured ones.", "threshold_shift_of_all_cells_V": {"mean": -0.626, "standard_error": 0.07, "cells": 127, "mean_from_the_stack_with_no_layer": -0.213}, "r2SCAN": {"vacuum_step_hafnia_less_silica_eV": -2.134, "slab_gap_eV": 3.588, "highest_filled_state_shares": {"O": 0.93, "Si": 0.02, "Hf": 0.0, "La": 0.01, "Lu": 0.03}, "lowest_empty_state_shares": {"O": 0.4, "Si": 0.0, "Hf": 0.59, "La": 0.01, "Lu": 0.0}, "threshold_shift_V": 0.005, "largest_force_left_eV_per_angstrom": 0.095, "dopants": {"La": {"effective_coordination_number": 4.87, "oxygen_bond_angstrom": 2.411, "share_of_its_oxygens_on_Si": 0.64, "share_of_its_oxygens_on_Hf": 0.2}, "Lu": {"effective_coordination_number": 5.49, "oxygen_bond_angstrom": 2.221, "share_of_its_oxygens_on_Si": 0.5, "share_of_its_oxygens_on_Hf": 0.35}}, "Si_O_Si_bridges": 38, "oxygens_on_one_Si": 20, "O_O_bonds": 0}, "structure_from_the_learned_potentials": {"cell_angstrom": [10.5, 10.5, 31.0], "elements": "O Si O O O O O O O O O O O Si Si Si O O Si Si O O O O Si Si O Si Si O Si O Si O O O O Si O Si Si O O O Si O O O O O Si O O O O O O O Si O Si O Si O O Si Si Si Si O O O O Hf O O O Hf O O O Hf O O Hf O O Hf Hf O O Hf O O O O Hf O O O O Hf Hf O Hf O Hf Hf O Hf O O O Hf O O Hf O O Hf O O O Hf Hf O Hf O O O O Hf Hf O O Hf O O O O O Hf O O O O O O O O O O O La Lu O O La Lu Lu Lu O La La O O O La O Lu La O Lu O", "tags": "100110001110111100110010000011100110110001111101011010011110000111001100121121222111221122211111122121222221211212221121221121112212211221112221111111111111111111111111111111", "positions_angstrom": [[9.478, 8.492, 10.385], [8.002, 7.991, 6.316], [7.133, 3.147, 7.687], [7.973, 6.491, 9.725], [10.18, 3.175, 10.669], [8.863, 3.274, 5.779], [6.727, 7.056, 5.929], [1.797, 2.548, 8.766], [8.523, 4.188, 15.991], [4.988, 6.378, 13.228], [1.064, 6.759, 10.653], [3.029, 1.208, 6.852], [10.159, 7.298, 12.714], [9.465, 7.702, 14.124], [0.055, 1.441, 14.488], [1.89, 6.055, 18.21], [7.755, 9.486, 5.654], [6.931, 1.698, 5.43], [4.717, 5.373, 11.953], [4.46, 10.363, 12.277], [6.109, 5.636, 8.062], [7.339, 0.576, 7.79], [9.015, 1.658, 14.005], [2.779, 5.827, 8.668], [5.842, 5.8, 6.475], [6.678, 1.872, 8.557], [9.803, 2.257, 8.235], [6.895, 0.259, 6.232], [4.552, 8.856, 9.689], [6.058, 3.007, 15.88], [7.458, 3.131, 16.692], [10.271, 7.116, 8.447], [10.006, 3.238, 6.916], [2.982, 0.605, 11.814], [4.762, 3.917, 12.645], [5.298, 10.439, 6.234], [5.805, 5.485, 10.738], [8.828, 4.845, 14.489], [10.113, 4.796, 7.362], [2.876, 5.554, 7.068], [8.895, 7.682, 9.105], [7.117, 2.031, 10.082], [8.53, 8.965, 13.98], [5.063, 9.787, 10.891], [0.195, 7.946, 11.328], [0.115, 7.713, 15.295], [8.03, 8.326, 7.9], [3.241, 5.643, 11.306], [1.516, 6.285, 6.483], [5.272, 1.075, 12.946], [1.388, 0.26, 11.714], [4.183, 9.732, 8.399], [3.51, 4.165, 15.124], [0.881, 2.665, 6.267], [4.234, 6.1, 6.344], [1.157, 9.171, 11.703], [4.116, 9.251, 13.365], [3.24, 8.006, 10.087], [2.574, 6.538, 10.119], [3.01, 3.944, 6.874], [10.464, 6.344, 7.023], [6.355, 4.455, 5.66], [4.367, 0.51, 7.437], [7.082, 3.848, 18.104], [0.672, 0.858, 10.384], [6.378, 6.331, 9.486], [2.219, 2.569, 7.186], [7.271, 3.165, 6.074], [0.354, 2.262, 9.538], [5.725, 7.798, 9.404], [9.401, 7.14, 6.017], [5.075, 1.674, 8.34], [7.323, 10.015, 21.788], [9.091, 10.153, 25.142], [3.673, 10.087, 21.047], [0.474, 10.077, 21.376], [5.591, 8.69, 23.749], [9.15, 5.905, 21.422], [2.091, 0.912, 23.562], [2.092, 3.438, 23.75], [7.341, 0.946, 25.518], [7.365, 8.608, 20.326], [2.145, 2.248, 20.112], [8.99, 7.316, 19.773], [7.34, 7.571, 24.039], [3.839, 6.197, 25.51], [2.121, 7.826, 20.262], [3.941, 3.248, 20.19], [2.091, 10.155, 25.143], [3.842, 9.005, 25.57], [9.089, 0.907, 23.559], [5.582, 0.627, 21.394], [7.335, 2.052, 21.838], [8.947, 9.875, 19.841], [1.599, 5.079, 19.521], [5.771, 7.222, 19.77], [7.363, 3.418, 20.168], [3.841, 0.947, 25.514], [2.091, 8.688, 23.751], [5.814, 9.79, 19.727], [5.592, 6.164, 23.557], [2.033, 6.114, 21.445], [3.841, 2.322, 24.043], [9.091, 3.433, 23.754], [5.591, 4.906, 25.139], [7.338, 3.757, 25.569], [3.839, 7.573, 24.04], [0.268, 3.33, 20.063], [7.34, 9.005, 25.565], [4.024, 8.439, 19.713], [0.411, 2.579, 18.141], [0.342, 3.754, 25.569], [9.104, 4.548, 19.837], [5.592, 10.156, 25.142], [9.092, 8.684, 23.751], [0.338, 6.195, 25.519], [9.074, 0.698, 21.461], [7.36, 4.811, 21.653], [9.094, 6.156, 23.558], [2.093, 0.787, 21.498], [2.085, 6.161, 23.56], [3.842, 3.756, 25.568], [0.245, 2.074, 21.85], [0.253, 8.589, 19.93], [0.34, 7.568, 24.044], [3.814, 3.492, 18.178], [5.552, 5.968, 21.455], [3.453, 6.541, 18.415], [0.342, 9.004, 25.57], [7.34, 6.198, 25.51], [3.941, 1.99, 21.933], [2.09, 4.905, 25.142], [7.34, 2.32, 24.044], [0.21, 7.336, 21.838], [3.98, 7.301, 21.863], [0.341, 2.319, 24.043], [5.591, 3.439, 23.748], [8.661, 9.175, 17.125], [5.6, 1.989, 19.881], [9.023, 1.993, 19.87], [5.594, 0.913, 23.561], [9.091, 4.904, 25.142], [0.339, 0.944, 25.514], [7.328, 7.316, 21.895], [0.845, 0.806, 13.156], [3.042, 7.643, 15.475], [6.008, 9.779, 15.808], [0.825, 9.933, 18.551], [10.415, 0.407, 15.782], [10.343, 4.794, 14.057], [1.608, 5.194, 16.868], [7.638, 4.34, 13.516], [5.785, 6.201, 16.081], [1.869, 9.367, 16.473], [8.034, 10.401, 15.377], [3.711, 9.387, 18.038], [3.646, 4.808, 21.461], [5.133, 0.663, 17.395], [9.689, 0.718, 18.027], [5.003, 8.029, 14.829], [2.085, 3.009, 16.848], [8.491, 6.479, 14.735], [3.469, 2.177, 13.908], [9.071, 7.054, 17.158], [1.118, 2.578, 14.931], [0.758, 7.266, 18.15], [5.578, 4.576, 19.933], [1.896, 5.857, 14.567], [0.396, 4.799, 21.656], [5.123, 5.206, 17.837], [8.264, 2.74, 11.829], [3.197, 1.139, 16.209], [5.639, 4.692, 14.557], [7.941, 1.594, 16.954]]}, "structure_after_r2SCAN": {"cell_angstrom": [10.5, 10.5, 31.0], "elements": "O Si O O O O O O O O O O O Si Si Si O O Si Si O O O O Si Si O Si Si O Si O Si O O O O Si O Si Si O O O Si O O O O O Si O O O O O O O Si O Si O Si O O Si Si Si Si O O O O Hf O O O Hf O O O Hf O O Hf O O Hf Hf O O Hf O O O O Hf O O O O Hf Hf O Hf O Hf Hf O Hf O O O Hf O O Hf O O Hf O O O Hf Hf O Hf O O O O Hf Hf O O Hf O O O O O Hf O O O O O O O O O O O La Lu O O La Lu Lu Lu O La La O O O La O Lu La O Lu O", "tags": "100110001110111100110010000011100110110001111101011010011110000111001100121121222111221122211111122121222221211212221121221121112212211221112221111111111111111111111111111111", "positions_angstrom": [[9.456, 8.57, 10.331], [8.002, 7.991, 6.316], [7.133, 3.147, 7.687], [7.986, 6.483, 9.73], [10.269, 3.269, 10.636], [8.863, 3.274, 5.779], [6.727, 7.056, 5.929], [1.797, 2.548, 8.766], [8.422, 4.38, 15.813], [4.906, 6.489, 13.11], [1.06, 6.862, 10.594], [3.029, 1.208, 6.852], [10.093, 7.336, 12.6], [9.393, 7.87, 13.961], [-0.003, 1.633, 14.319], [1.804, 6.336, 17.953], [7.755, 9.486, 5.654], [6.931, 1.698, 5.43], [4.66, 5.45, 11.87], [4.374, 10.432, 12.181], [6.109, 5.636, 8.062], [7.339, 0.576, 7.79], [8.974, 1.806, 13.787], [2.779, 5.827, 8.668], [5.842, 5.8, 6.475], [6.678, 1.872, 8.557], [9.803, 2.257, 8.235], [6.895, 0.259, 6.232], [4.599, 8.883, 9.683], [5.976, 3.123, 15.73], [7.374, 3.324, 16.522], [10.271, 7.116, 8.447], [10.006, 3.238, 6.916], [2.934, 0.65, 11.597], [4.738, 3.992, 12.537], [5.298, 10.439, 6.234], [5.745, 5.556, 10.673], [8.703, 5.053, 14.318], [10.113, 4.796, 7.362], [2.876, 5.554, 7.068], [8.895, 7.682, 9.105], [7.117, 2.046, 10.074], [8.535, 9.175, 13.741], [5.109, 9.842, 10.865], [0.17, 8.025, 11.262], [0.048, 7.9, 15.117], [8.03, 8.326, 7.9], [3.15, 5.655, 11.29], [1.516, 6.285, 6.483], [5.104, 1.154, 12.91], [1.342, 0.314, 11.631], [4.183, 9.732, 8.399], [3.358, 4.332, 14.91], [0.881, 2.665, 6.267], [4.234, 6.1, 6.344], [1.107, 9.234, 11.73], [3.954, 9.302, 13.217], [3.307, 8.009, 10.102], [2.563, 6.583, 10.085], [3.01, 3.944, 6.874], [10.464, 6.344, 7.023], [6.355, 4.455, 5.66], [4.367, 0.51, 7.437], [7.01, 4.089, 17.909], [0.566, 0.866, 10.332], [6.388, 6.379, 9.452], [2.219, 2.569, 7.186], [7.271, 3.165, 6.074], [0.351, 2.293, 9.514], [5.791, 7.863, 9.363], [9.401, 7.14, 6.017], [5.075, 1.674, 8.34], [7.266, 10.302, 21.504], [9.032, 10.45, 24.871], [3.605, 10.382, 20.78], [0.408, 10.377, 21.119], [5.531, 8.986, 23.477], [9.103, 6.189, 21.162], [2.031, 1.209, 23.291], [2.032, 3.734, 23.479], [7.282, 1.243, 25.246], [7.311, 8.894, 20.036], [2.09, 2.537, 19.858], [8.935, 7.58, 19.527], [7.281, 7.868, 23.767], [3.78, 6.494, 25.238], [2.061, 8.149, 20.052], [3.889, 3.521, 19.946], [2.032, 10.451, 24.872], [3.783, 9.302, 25.298], [9.03, 1.203, 23.288], [5.505, 0.89, 21.12], [7.276, 2.338, 21.586], [8.896, 10.151, 19.582], [1.492, 5.39, 19.276], [5.724, 7.431, 19.436], [7.328, 3.689, 19.952], [3.782, 1.244, 25.242], [2.032, 8.984, 23.48], [5.725, 10.023, 19.486], [5.532, 6.46, 23.286], [1.965, 6.403, 21.173], [3.781, 2.619, 23.772], [9.031, 3.729, 23.482], [5.532, 5.203, 24.868], [7.278, 4.053, 25.297], [3.78, 7.87, 23.769], [0.215, 3.616, 19.794], [7.28, 9.302, 25.294], [3.958, 8.706, 19.439], [0.369, 2.864, 17.904], [0.283, 4.051, 25.297], [9.048, 4.827, 19.592], [5.532, 10.452, 24.871], [9.033, 8.981, 23.479], [0.279, 6.492, 25.247], [9.024, 0.972, 21.197], [7.33, 5.106, 21.431], [9.035, 6.453, 23.286], [2.029, 1.068, 21.227], [2.026, 6.458, 23.288], [3.782, 4.053, 25.297], [0.188, 2.371, 21.596], [0.2, 8.874, 19.658], [0.281, 7.864, 23.772], [3.761, 3.856, 17.959], [5.512, 6.26, 21.202], [3.351, 6.84, 18.209], [0.282, 9.3, 25.299], [7.281, 6.494, 25.238], [3.883, 2.275, 21.678], [2.031, 5.202, 24.87], [7.28, 2.616, 23.772], [0.142, 7.636, 21.584], [3.955, 7.6, 21.593], [0.282, 2.616, 23.771], [5.531, 3.736, 23.477], [8.574, 9.343, 16.92], [5.53, 2.234, 19.613], [8.978, 2.27, 19.621], [5.534, 1.21, 23.29], [9.032, 5.201, 24.871], [0.279, 1.241, 25.243], [7.242, 7.622, 21.619], [0.904, 0.955, 13.078], [2.961, 7.781, 15.334], [5.942, 9.946, 15.576], [0.799, 10.229, 18.327], [10.333, 0.618, 15.615], [10.2, 4.971, 13.853], [1.491, 5.46, 16.639], [7.5, 4.534, 13.379], [5.73, 6.377, 15.921], [1.798, 9.572, 16.22], [7.969, 10.556, 15.172], [3.635, 9.646, 17.779], [3.566, 5.109, 21.184], [5.061, 0.918, 17.082], [9.668, 1.003, 17.795], [4.924, 8.152, 14.687], [2.07, 3.292, 16.592], [8.384, 6.687, 14.583], [3.273, 2.349, 13.596], [9.0, 7.209, 16.986], [0.991, 2.82, 14.751], [0.71, 7.572, 17.917], [5.546, 4.804, 19.778], [1.782, 6.065, 14.304], [0.339, 5.096, 21.419], [5.087, 5.59, 17.748], [8.272, 2.959, 11.714], [3.12, 1.389, 15.955], [5.5, 4.798, 14.465], [7.875, 1.79, 16.767]]}, "run_times": ["melt and quench of 2 cells with the learned potential PET-MAD, 64 runs (174 atoms): 2,757 to 5,370 s each on 4 vCPUs (AMD EPYC, Intel Xeon).", "r²SCAN relaxation, 128 runs (174 atoms): 119 to 1,285 s each on 16 vCPUs (AMD EPYC, Intel Xeon).", "HSE06 single point, 3 runs (174 atoms): 583 to 1,109 s each on 16 vCPUs (AMD EPYC, Intel Xeon)."]}